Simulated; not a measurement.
{"formula": "HfTiZn2", "space_group": "P4/mmm", "property": "plasma frequency and Fermi velocity", "method": {"name": "r²SCAN", "program": "The DFT code and BoltzTraP2 26.3.1", "known_error": "In our tests on 28 metals, its plasma frequencies missed the measured ones by 13% in the median and were mostly too high, most of all in the magnets Fe and FeSn, at 1.7 and 2.6 times the measured."}, "notes": ["BoltzTraP2 interpolated the bands from 1800 irreducible k-points. The sums over the Fermi surface are at 300 K, without spin–orbit coupling. The plasma frequency is Drude's, unscreened. All electrons are taken to have one mean free path λ, which isn't calculated. Correlations that make electrons heavier are left out."], "values": {"plasma_frequency_eV": 2.19, "rms_fermi_velocity_1e5_m_per_s": 3.57, "resistivity_times_mean_free_path_1e-16_ohm_m2": 38.2, "lowest_plasma_frequency_eV": 2.15, "highest_plasma_frequency_eV": 2.22, "resistivity_times_mean_free_path_along_best_axis_1e-16_ohm_m2": 37.9, "resistivity_times_mean_free_path_along_worst_axis_1e-16_ohm_m2": 38.7}, "structure": {"cell": {"a": 3.202, "c": 6.401}, "sites": [["Hf", "1a", 0, 0, 0], ["Ti", "1b", 0, 0, 0.5], ["Zn", "2h", 0.5, 0.5, 0.2687]], "relaxed_in": "r²SCAN", "starting_structure": "a calculated one from the Alexandria database"}, "ground_state": {"method": "r²SCAN", "program": "dft", "energy_above_hull_meV_per_atom": 24, "magnetic_order": "none"}, "notes_on_the_results": {"notes": ["The plasma frequency is 2.22 eV in the ab plane and 2.15 along c, with a root mean square of 2.19. On their own k-mesh, these sums have 0.24 states per eV and atom at the Fermi level.", "The resistivity times λ is 37.9 × 10⁻¹⁶ Ω m² in the ab plane and 38.7 along c, with a harmonic mean of 38.2."]}, "run_times": {"this_property": ["r²SCAN single point with band energies, 6 runs (4 atoms, 648 k-points): from 8 s (bands at 288 k-points) to 14 s (bands at 671 k-points) on 4 vCPUs (AMD EPYC), summing to 67 s.", "r²SCAN single point with band energies (4 atoms, 648 k-points, bands at 1,800 k-points): 10 s on 16 vCPUs (AMD EPYC).", "BoltzTraP2, band interpolation and Boltzmann transport, 4 runs (4 atoms, 4 bands): from 4 s (108 irreducible k-points) to 20 s (1,800 irreducible k-points) on 4 vCPUs (Intel Xeon), summing to 33 s.", "Together these used 9.3 vCPU-minutes."]}}